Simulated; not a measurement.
{"material": "amorphous Si₅₀B₄₅K₅ oxide", "nominal_atomic_percent": {"B": 16.67, "K": 1.85, "O": 62.96, "Si": 18.52}, "how_its_cells_were_made": "The learned potential PET-MAD-S 1.6 cooled 6 melts of about 98 atoms (starting temperature 4100 to 4500 K) at 110 to 120 K/ps, with its pressure corrected to DFT's, to 45% of their starting temperature, and then to 300 K in a few ps. VASP, in r²SCAN+rVV10 without spin, then relaxed each glass's atoms and volume at 0 K. Springs kept the hot anions from pairing. So fast a quench leaves more disorder than a real glass has, and the composition may really crystallise or unmix.", "caution": "Some of these results are doubtful; see the notes after them.", "cells": 6, "density": {"method": "The volume that VASP's r²SCAN+rVV10 gave after the learned potential's quench.", "known_error": "It was 4% from the measured density (root mean square) in 45 oxide glasses and dense films.", "caution": "Some of these results are doubtful; see the notes after them.", "g_per_cm3": 2.08, "notes_on_the_results": {"caution": ["In cell 6, 12% of the volume lies over 2.2 Å from any atom, where another cell of this glass has 4%. Such holes can put the density, the conductivity and the dielectric constants far under a dense film's."]}}, "thermal_conductivity": {"method": "Calculated by the harmonic theory of Allen and Feldman, in r²SCAN+rVV10 without spin, by our plane-wave PAW DFT code. That relaxed each cell's atoms again at its volume, to 0.003 eV/Å, and found its force constants by perturbation theory, at 500 eV and Γ. They were interpolated to 4×4×4 wavevectors, with the long-ranged forces of the Born charges. A mode's diffusivity sums its couplings to the others by the heat flux, and we gave that sum's delta function a Gaussian's standard deviation of 1.7 to 1.8 meV, which is four spacings of the lower half of the modes. The modes have Bose–Einstein statistics, and the structure is frozen at every temperature. Anharmonicity, the long free paths of sound waves, any electrons' heat and a film's interfaces are left out.", "known_error": "It usually reads low, and it failed its check on films. For about 55 bulk oxide glasses at room temperature, it gave a median 0.8 of the measured value, and 0.65 to 1.1 for eight in ten. About a quarter of those were measured as diffusivities, which we multiplied by our own heat capacities. For 19 oxide and nitride films the median was 0.8 too, but that range was 0.5 to 1.6, and it predicted the changes between one laboratory's films no better than assuming none. In–Zn and In–Ga–Zn oxides read 0.45 to 0.75, and no oxide of Hf or Zr could be checked. Other temperatures are nearly unchecked, and the cold values can be much lower still, as Si₃N₄'s was at 100 K.", "numerical_tests": "In tests on three to fourteen oxide cells each, other k-points, a higher cutoff or HSE06 moved the value at 300 K by under 2%. Twice the atoms moved Al₂O₃'s by 2%, and SiO₂'s by −1 ± 8%. VASP's force constants, with our own sum, agreed within 3% in two cells.", "cautions": ["Some of these results are doubtful; see the notes after them."], "at_300_k_w_per_m_k": 0.702, "its_standard_error_over_the_cells": 0.03, "by_cell_at_300_k_w_per_m_k": {"1": 0.693, "2": 0.627, "3": 0.817, "4": 0.729, "5": 0.755, "6": 0.59}, "thermal_diffusivity_at_300_k_mm2_per_s": 0.428, "by_temperature_w_per_m_k": {"100 K": 0.358, "150 K": 0.485, "200 K": 0.578, "250 K": 0.647, "300 K": 0.702, "400 K": 0.782, "500 K": 0.836, "600 K": 0.873}, "notes_on_the_results": {"cautions": ["In cell 1, some interpolated modes away from Γ are imaginary, and are left out."]}}, "minimum_thermal_conductivity": {"method": "Cahill and Pohl's formula, for comparison, with the speeds of sound from Voigt's averages of VASP's r²SCAN+rVV10 elastic constants. For those a learned potential proposed how the ions follow a strain.", "known_error": "For about 75 oxides and nitrides, the value at 300 K was a median 1.0 times the measured one, and 0.7 to 1.6 for eight in ten. Such cells' Young's moduli average about a fifth under the measured ones, so the speeds are probably a tenth low.", "longitudinal_and_transverse_speeds_km_per_s": [4.51, 2.73], "at_300_k_w_per_m_k": 0.86, "at_high_temperature_w_per_m_k": 0.95}, "thermodynamics": {"method": "Our harmonic sums over the same r²SCAN+rVV10 modes of our DFT code, at constant volume.", "known_error": "They weren't checked against measurements. They leave out anharmonicity, expansion, the glass transition and the configurational entropy.", "heat_capacity_j_per_g_k": {"100 K": 0.308, "150 K": 0.455, "200 K": 0.582, "250 K": 0.692, "300 K": 0.787, "400 K": 0.94, "500 K": 1.05, "600 K": 1.13}, "vibrational_entropy_at_300_k_j_per_k_and_mole_of_atoms": 14.6, "zero_point_energy_mev_per_atom": 114.0}, "vibrations": {"method": "Our sums over the same harmonic r²SCAN+rVV10 modes and Allen–Feldman diffusivities of our DFT code, with the cells pooled. A participation ratio is 1 where all atoms share a mode's energy equally.", "known_error": "They weren't checked against measurements. In four cells of various glasses, VASP's wavenumbers agreed within about 5 cm⁻¹ (root mean square). So small a cell describes the lowest band poorly, and overstates a localised mode's participation ratio.", "columns": ["per cent of the modes", "their mean diffusivity in mm²/s", "per cent of the conductivity at 300 K", "their mean participation ratio at Γ", "per cent of the infrared intensity at Γ, by the Born charges of every cell"], "by_wavenumber_per_cm": {"0 to 100": [8.7, 0.634, 22.8, 0.33, 0.1], "100 to 200": [11.2, 0.56, 24.9, 0.38, 0.3], "200 to 300": [9.4, 0.497, 17.2, 0.43, 0.4], "300 to 400": [10.1, 0.407, 13.6, 0.44, 2.3], "400 to 500": [9.4, 0.327, 8.9, 0.41, 4.8], "500 to 600": [6.4, 0.234, 3.6, 0.34, 3.3], "600 to 700": [7.6, 0.232, 3.4, 0.24, 3.6], "700 to 800": [5.6, 0.281, 2.5, 0.29, 2.9], "800 to 900": [4.3, 0.154, 0.8, 0.22, 4.2], "900 to 1000": [4.8, 0.134, 0.6, 0.18, 6.9], "1000 to 1100": [5.3, 0.132, 0.5, 0.14, 18.7], "1100 to 1200": [6.0, 0.177, 0.5, 0.17, 13.4], "1200 to 1300": [2.4, 0.109, 0.1, 0.09, 8.3], "1300 to 1400": [4.3, 0.257, 0.3, 0.14, 18.5], "1400 to 1500": [3.8, 0.337, 0.2, 0.13, 10.5], "1500 to 1600": [0.5, 0.166, 0.0, 0.06, 0.7], "2000 to 2100": [0.2, 0.015, 0.0, 0.02, 0.9]}}, "dielectric_response": {"method": "Perturbation theory in r²SCAN+rVV10 by our DFT code, on a shifted 2×2×2 mesh, with the ions' part from the harmonic modes at Γ. One soft mode can dominate that part in a cell, so these are medians over every cell.", "known_error": "These weren't themselves checked against measurements. In 356 oxide cells both constants were a median 2% above those of a method in VASP, whose static constant erred by about 25% against measured oxides. That one was 1.6 to 1.8 times too high for five of nine films with much La or Zr, and only 0.4 to 0.6 of the four highest measured constants, those of Nb₂O₅, SrTa₂O₆, LaLuO₃ and a bismuth borate.", "electronic_dielectric_constant": 2.16, "static_dielectric_constant": 4.02, "mean_born_charges_e": {"B": 2.21, "K": 1.2, "O": -1.57, "Si": 3.23}}, "notes_on_the_results": {"caution": ["In these cells, as last relaxed in r²SCAN+rVV10 by our DFT code, boron has only two neighbours within 2 Å at 4 of 97 sites. The learned potential's fast quench often leaves such atoms, which a real glass needn't have. In r²SCAN+rVV10, cells with them typically have a harmonic mode at 1,800 to 2,100 cm⁻¹, which cells without them lack."]}, "run_times": ["r²SCAN+rVV10 relaxation, perturbation theory with a field and Allen–Feldman sums in our DFT code, 6 runs (97 to 101 atoms): 302 to 735 s each on 16 vCPUs (AMD EPYC)."]}